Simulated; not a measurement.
{"formula": "Ba2GaBi5", "space_group": "I4mm", "property": "relaxed structure and formation energy", "method": {"name": "r²SCAN+rVV10", "program": "our DFT code"}, "notes": ["DFT took every step of the relaxation. No distortion of lower symmetry was looked for, except any that an order of spins or orbitals brings, so the crystal may be unstable against one.", "The values with spin–orbit coupling rest on a further run, with no atom moved. All the others leave it out. In our tests on six compounds, our DFT code and VASP differed by 0.01 eV per atom on average in the coupling's effect on the formation energy.", "The hull is built from a list of measured and predicted phases of these elements, in the same method. Most of those were relaxed by a learned potential and then loosely by DFT, which in a few left the potential's cell as it was.", "Without spin–orbit coupling, which lowers free atoms of Tl, Pb, Bi and Po, the cohesive energy is too high.", "The states at the Fermi level are averaged over about 0.1 eV.", "A label such as Bi1 counts that element's sites, in the structure's order.", "The formation energy is relative to bcc Ba, α-Ga and rhombohedral Bi.", "Our list of phases has no other structure of this formula, so none was compared."], "caution": "Some of these results are doubtful; see the notes after them.", "values": {"formation_energy_eV_per_atom": -0.518, "energy_above_hull_meV_per_atom": 109, "cohesive_energy_eV_per_atom": 3.04, "band_gap_eV": 0.0, "states_at_fermi_level_per_eV_per_atom": 0.48, "unenhanced_sommerfeld_coefficient_mJ_per_K2_per_mol_of_atoms": 1.13, "density_g_per_cm3": 8.23, "volume_Å3_per_atom": 35.06, "magnetic_order": "none", "formation_energy_with_spin_orbit_eV_per_atom": -0.536, "band_gap_with_spin_orbit_eV": 0.0, "states_at_fermi_level_with_spin_orbit_per_eV_per_atom": 0.47, "dimensions_of_bonding": 3, "is_polar": true, "nearest_neighbours_Å": {"Ga–Bi": 3.06, "Ba–Bi": 3.7}, "neighbours": {"Ba": "10 Bi (4 at 3.70, 4 at 3.73 and 2 at 3.80 Å) and 2 Ga at 3.79 Å", "Ga": "5 Bi (1 at 3.06 and 4 at 3.20 Å) and 4 Ba at 3.79 Å", "Bi1": "1 Ga at 3.06 Å, 4 Bi at 3.20 Å and 4 Ba at 3.80 Å", "Bi2": "1 Ga at 3.20 Å, 3 Bi (1 at 3.20 and 2 at 3.26 Å) and 4 Ba (2 at 3.70 and 2 at 3.73 Å)"}, "lowest_mixture_of_other_formulas": [{"formula": "BaBi2", "space_group": "P2_1/m", "share_of_atoms": 0.562, "formation_energy_eV_per_atom": -0.817, "structure_is_by_analogy": true}, {"formula": "BaGa2Bi2", "space_group": "Pnma", "share_of_atoms": 0.312, "formation_energy_eV_per_atom": -0.536, "structure_is_by_analogy": true}, {"formula": "Bi", "share_of_atoms": 0.125}], "energy_above_that_mixture_meV_per_atom": 109, "lower_form_from_a_second_start": {"space_group": "I4mm", "cell": {"a": 6.967, "c": 10.945}, "sites": [["Ba", "4b", 0, 0.5, 0], ["Ga", "2a", 0, 0, 0.0756], ["Bi", "2a", 0, 0, 0.5192], ["Bi", "8c", 0.2572, 0.2572, 0.7508]]}}, "structure": {"cell": {"a": 7.235, "c": 10.715}, "sites": [["Ba", "4b", 0, 0.5, 0], ["Ga", "2a", 0, 0, 0.1056], ["Bi", "2a", 0, 0, 0.3913], ["Bi", "8c", 0.2251, 0.2251, 0.7481]], "relaxed_in": "r²SCAN+rVV10", "before_relaxation": {"source": "a calculated one from the Alexandria database", "space_group": "I4mm", "cell": {"a": 7.257, "c": 10.604}, "sites": [["Ba", "4b", 0, 0.5, 0], ["Ga", "2a", 0, 0, 0.1107], ["Bi", "2a", 0, 0, 0.4607], ["Bi", "8c", 0.2283, 0.2283, 0.7501]]}}, "notes_on_the_results": {"notes": ["The crystal's relaxation moved far from the starting structure.", "Started from a learned potential's guess instead, DFT relaxes the crystal into another form, with space group I4mm and 33.20 Å³ per atom, which is 16 meV per atom lower, and which the energy above the hull doesn't count.", "Neighbours in that form: Ba has 10 Bi (2 at 3.49, 4 at 3.68 and 4 at 3.69 Å) and 2 Ga at 3.58 Å [cuboctahedron]. Ga has 4 Bi at 3.07 Å and 4 Ba at 3.58 Å. Bi1 has 4 Ba at 3.49 Å and 4 Bi at 3.58 Å. Bi2 has 1 Ga at 3.07 Å, 5 Bi (2 at 3.38 and 3 at 3.58 Å) and 4 Ba (2 at 3.68 and 2 at 3.69 Å).", "The other values and the later notes are of the crystal, and not of that form.", "No moments survive from a start with parallel spins."], "on_the_method": {"known_error": "On compounds with a large volume per atom in our tests, it missed measured formation enthalpies by 0.06 eV per atom and volumes by 1.7% on average. Its competing phases and elements may have used any of our builds. Put on one zero, their energies agreed within 0.13 meV per atom in nine of ten, but about one magnetic run in fifty ended in another state."}}, "run_times": {"relaxation_and_ground_state": ["The learned potential PET-MAD, first guess at the structure, which DFT may not use (8 atoms): 14 s on 4 vCPUs (AMD EPYC).", "Our DFT code, r²SCAN+rVV10 single point, 7 runs (8 atoms): from 9 s (5×5×5 k-mesh, light settings) to 24 s (75 k-points, spin-polarised) on 4 vCPUs (AMD EPYC), summing to 2.0 min.", "Our DFT code, r²SCAN+rVV10 relaxation, 4 runs (8 atoms): from 13 s (144 k-points, 8 steps) to 17 s (7×7×7 k-mesh, 5 steps) on 16 vCPUs (AMD EPYC), summing to 63 s.", "Our DFT code, r²SCAN+rVV10 relaxation (8 atoms, 75 k-points, 9 steps): 38 s on 4 vCPUs (AMD EPYC).", "Our DFT code, r²SCAN+rVV10 single point with band energies (8 atoms, 200 k-points, bands at 94 k-points): 15 s on 16 vCPUs (AMD EPYC).", "Our DFT code, r²SCAN+rVV10 single point with density of states (8 atoms, 75 k-points, 600-point k-mesh for the density of states): 31 s on 4 vCPUs (AMD EPYC).", "Our DFT code, r²SCAN+rVV10+SOC single point with density of states (8 atoms, 75 k-points, 600-point k-mesh for the density of states): 28 s on 16 vCPUs (AMD EPYC).", "Together these used 42 vCPU-minutes."]}}